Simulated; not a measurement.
{"formula": "CeAm3O8", "space_group": "R-3m", "property": "band gap", "method": {"name": "HSE06, without phonons or spin–orbit coupling", "program": "Our DFT code, with its own PAW data", "known_error": "We have no test on such magnets, and in our tests on four magnetic dioxides of actinides HSE06 missed the measured gap by 0.3 eV on average."}, "notes": ["With americium this gap may depend on the code: in our one test, of its diiodide, VASP's was 0.4 eV narrower than our DFT code's.", "HSE06 with spin–orbit coupling isn't set up here for magnets.", "Spin–orbit coupling, which is left out, splits a partly filled f shell, and may change this gap markedly.", "The remaining notes are on the crystal's structure and ground state.", "Nearly all the compounds of Am from which the hull is built are copies of like elements' compounds, so a missing competing phase is likelier than usual.", "r²SCAN leaves the 4f electron of trivalent Ce at the Fermi level, which can make an insulator a metal. A partly filled 4f shell has several states in r²SCAN, and a calculation can end in one that is up to 0.1 eV per atom above the lowest.", "A partly filled 5f shell has several states in r²SCAN, and a calculation can end in one that is up to 0.1 eV per atom above the lowest, with another gap and another ranking of the magnetic orders. In our tests against measurement, r²SCAN bound trivalent americium too weakly, by about 0.8 eV for each Am atom, and tetravalent by 0.4. So it can make americium divalent where it really isn't.", "r²SCAN can give a metal moments that are too large, or that the real one lacks, and can choose the wrong order."], "caution": "The crystal's structure or ground state is in some doubt; see the notes after the results.", "structure": {"cell": {"a": 3.804, "c": 37.617}, "sites": [["Ce", "3a", 0, 0, 0], ["Am", "3b", 0, 0, 0.5], ["Am", "6c", 0, 0, 0.2493], ["O", "6c", 0, 0, 0.0638], ["O", "6c", 0, 0, 0.1869], ["O", "6c", 0, 0, 0.312], ["O", "6c", 0, 0, 0.4387]], "relaxed_in": "r²SCAN", "starting_structure": "a guess, made by putting other elements into another crystal's structure, with its cell estimated from like compounds, by learned potentials and a fit to DFT's volumes"}, "values": {"band_gap_eV": 0.82, "gap_type": null, "least_direct_gap_eV": null, "band_gap_with_spin_orbit_eV": null}, "ground_state": {"method": "r²SCAN", "program": "our DFT code", "energy_above_hull_meV_per_atom": 7, "band_gap_eV": 0.0, "band_gap_with_spin_orbit_eV": 0.0, "magnetic_order": "ferromagnetic", "kind_of_order_is_decided_in_this_method": false}, "notes_on_the_results": {"notes": ["By itself the majority spin has a gap of 0.82 eV, and the minority spin one of 3.70.", "The band edges were sought over the whole zone, but the least direct gap wasn't.", "HSE06's state is the lowest that our DFT code found in a search among other orbitals, spin states and valences, in the ground state's cell and magnetic order.", "It lies 57 meV per atom below the state that HSE06 reaches without a search, which has no gap.", "Its electrons have less symmetry than the structure, which wasn't relaxed in that state.", "A distortion would probably widen the gap.", "The search can miss a lower state, and doesn't try orders of the charges or orbitals that need a larger cell.", "The gap is from a k-mesh of 98 points, and changes by under 1% on one of 300.", "The structure was relaxed as a metal's, since r²SCAN leaves it no gap.", "The remaining notes are on the crystal's structure and ground state.", "The ground state's moments on americium are the spins alone, without the orbital moments that spin–orbit coupling brings. The real moments on americium, and their order, may be quite different, or they may vanish.", "The magnetic order is undecided, since the lowest states are too close to rank with confidence.", "r²SCAN puts the filled 5f levels of americium too high and the empty ones too low, which can close a gap, and then makes its magnetic order unreliable. Such salts are usually insulators, so the real crystal may well have a gap."]}, "run_times": {"this_property": ["Our DFT code, HSE06 single point (12 atoms, 98 k-points, spin-polarised): 2.0 min on 16 vCPUs (Intel Xeon).", "Our DFT code, HSE06 search for a lower state of the electrons (12 atoms, 98 k-points, spin-polarised): 45 min on 16 vCPUs (Intel Xeon).", "Our DFT code, HSE06 single point with a search for the band edges (12 atoms, 98 k-points, spin-polarised): 97 s on 16 vCPUs (Intel Xeon).", "Our DFT code, HSE06 single point with a search for the band edges, on a denser k-mesh (12 atoms, 300 k-points, spin-polarised): 5.0 min on 16 vCPUs (Intel Xeon).", "Together these used 14 vCPU-hours."]}}